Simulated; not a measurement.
{"formula": "PbBiVO5", "space_group": "C2/m", "property": "Bader charges", "method": {"name": "r²SCAN, with Bader's analysis of the density", "program": "our DFT code", "known_error": "In our tests on over 100 crystals, our DFT code's and VASP's mean charges of an element differed by 0.01 e in the median, and by about 0.3 e at most, in perchlorates, where our DFT code's match a calculation with all the electrons."}, "notes": ["Sites are numbered by element in the order of the structure's list, and are given only where an element's atoms differ by 0.05 e or more.", "A Bader charge is not an oxidation state: in a salt it's usually smaller, and in an alloy it also counts how the atoms share the space.", "Our own script averages the atoms' charges, and gives any maximum of the density on a bond between two like atoms of a non-metal or metalloid to those atoms.", "The values leave out spin–orbit coupling.", "The remaining notes are on the crystal's structure and ground state.", "A real form can lie above another if it is made at high pressure or temperature. DFT can also misrank two forms, as r²SCAN puts rutile above anatase, and hcp Co above bcc.", "With spin–orbit coupling a gap in r²SCAN is usually too narrow, so it needn't be nearer the real one than the gap without."], "caution": "The crystal's structure or ground state is in some doubt; see the notes after the results.", "structure": {"cell": {"a": 13.316, "b": 5.561, "c": 7.119, "beta": 112.45}, "sites": [["Pb", "4i", 0.1586, 0, 0.1203], ["Bi", "4i", 0.4877, 0, 0.7473], ["V", "4i", 0.1638, 0, 0.6534], ["O", "4g", 0, 0.2645, 0], ["O", "4i", 0.092, 0, 0.3977], ["O", "4i", 0.3003, 0, 0.7069], ["O", "8j", 0.1367, 0.2484, 0.7708]], "relaxed_in": "r²SCAN", "starting_structure": "a calculated one from the Materials Project"}, "values": {"mean_charges_e": {"Pb": 1.48, "Bi": 1.99, "V": 2.24, "O": -1.14}, "charges_of_unlike_sites_e": {"O1": -1.21, "O2": -1.11, "O3": -1.13, "O4": -1.13}, "mean_basin_volumes_Å3": {"Pb": 21.1, "Bi": 19.1, "V": 7.5, "O": 14.8}}, "ground_state": {"method": "r²SCAN", "program": "our DFT code", "energy_above_hull_meV_per_atom": 9, "magnetic_order": "none"}, "notes_on_the_results": {"notes": ["The remaining notes are on the crystal's structure and ground state.", "The crystal lies 9 meV per atom above another structure of this formula, one from the Materials Project in space group P-1.", "Without spin–orbit coupling, a wide gap in r²SCAN of an oxide of Bi is typically within about 10% of the measured edge of absorption."]}, "run_times": {"this_property": ["Our DFT code, r²SCAN single point with Bader charges (16 atoms, 200 k-points): 12 s on 16 vCPUs (AMD EPYC)."]}}